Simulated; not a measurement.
{"series": "Core levels after adsorption of AlMe2Cl on hydroxylated amorphous oxides", "what_changes": "the oxide", "about": "These values are gathered from the members' own records, and the series may have further members that aren't given here. A pair of members is compared in the methods that have both. The methods disagree on it if two put it in opposite orders, each by more than any stated margin, and it's otherwise too close to tell if one is within that margin. Signs are counted likewise. A percentage is null where the mean size is within the margin. Agreement between methods doesn't show that they're right.", "quantities": [{"quantity": "Al 2p3/2 binding energy from the clean face's vacuum level, in eV", "methods_and_checks": ["Plane-wave PAW DFT in VASP 6.6.1, as the difference of total energies with and without a core hole, corrected on a surface for the hole's periodic images. Each functional takes the same structure, which r²SCAN+rVV10 in our DFT code relaxed, mostly from a learned potential's proposal. Each element's binding energies are tied to one measured line, so the functionals' agreement on their size shows little, and it's their changes between members that test them. The runs have a frozen core, and on our test molecules r²SCAN's 2p shifts of Al, Si, P and S were on average 6 to 7% larger than all-electron PySCF's, by up to 0.6 eV, and some metals' were off by as large a share or more. A small shift whose initial- and final-state parts nearly cancel can be off by a larger one. A member with unlike atoms of an element gives the sort that its note names. Unless the quantity names an element, that atom can be of another element from one member to the next, as the one that binds comes first. Outside metals each face has its own zero, its vacuum level, so a change of binding energy between faces includes that of their potentials, and spectra wouldn't show it as it stands. Members can differ in their site and coverage, and their own records have the known errors."], "members": [{"member": "amorphous Al₂O₃ with 7.2 OH per nm²", "note": "2p3/2 of Al in AlMe2Cl, bonded to 2 C and Cl, and to O of the surface; its sort is unchecked against measurements", "r²SCAN": 78.47, "HSE06": 78.41, "PBEsol": 78.32}, {"member": "amorphous SiO₂ with 4.1 OH per nm²", "note": "2p3/2 of Al in AlMe2Cl, bonded to 2 C and Cl, and to O of the surface; its sort is unchecked against measurements", "r²SCAN": 78.85, "HSE06": 78.81, "PBEsol": 78.72}, {"member": "amorphous InGaZnO₄ with 6.9 OH per nm²", "note": "2p3/2 of Al in AlMe2Cl, bonded to 2 C and Cl, and to O of the surface; its sort is unchecked against measurements", "r²SCAN": 78.32, "HSE06": 78.31, "PBEsol": 78.15}, {"member": "amorphous HfO₂ with 6.7 OH per nm²", "note": "2p3/2 of Al in AlMe2Cl, bonded to 2 C and Cl, and to O of the surface; its sort is unchecked against measurements", "r²SCAN": 77.48, "HSE06": 77.43, "PBEsol": 77.34}], "agreement": {"margin": 0.1, "all methods": {"on_each_member's_sign": {"agree": 4, "disagree": 0}, "on_each_pair's_order": {"agree": 5, "disagree": 0, "too_close_to_tell": 1}}, "HSE06 against r²SCAN": {"on_each_member's_sign": {"agree": 4, "disagree": 0}, "on_each_pair's_order": {"agree": 5, "disagree": 0, "too_close_to_tell": 1}, "mean_difference": -0.04, "mean_absolute_difference_as_percent_of_the_mean_size": 0.1, "mean_absolute_difference_in_changes_between_members_as_percent_of_their_mean_size": 3.8}, "PBEsol against r²SCAN": {"on_each_member's_sign": {"agree": 4, "disagree": 0}, "on_each_pair's_order": {"agree": 6, "disagree": 0}, "mean_difference": -0.147, "mean_absolute_difference_as_percent_of_the_mean_size": 0.2, "mean_absolute_difference_in_changes_between_members_as_percent_of_their_mean_size": 3.1}}}, {"quantity": "shift from free AlMe2Cl's Al bonded to 2 C and Cl, in eV", "methods_and_checks": ["Plane-wave PAW DFT in VASP 6.6.1, as the difference of total energies with and without a core hole, corrected on a surface for the hole's periodic images. Each functional takes the same structure, which r²SCAN+rVV10 in our DFT code relaxed, mostly from a learned potential's proposal. Each element's binding energies are tied to one measured line, so the functionals' agreement on their size shows little, and it's their changes between members that test them. The runs have a frozen core, and on our test molecules r²SCAN's 2p shifts of Al, Si, P and S were on average 6 to 7% larger than all-electron PySCF's, by up to 0.6 eV, and some metals' were off by as large a share or more. A small shift whose initial- and final-state parts nearly cancel can be off by a larger one. A member with unlike atoms of an element gives the sort that its note names. Unless the quantity names an element, that atom can be of another element from one member to the next, as the one that binds comes first. Outside metals each face has its own zero, its vacuum level, so a change of binding energy between faces includes that of their potentials, and spectra wouldn't show it as it stands. Members can differ in their site and coverage, and their own records have the known errors."], "members": [{"member": "amorphous Al₂O₃ with 7.2 OH per nm²", "note": "2p3/2 of Al in AlMe2Cl, bonded to 2 C and Cl, and to O of the surface; counted from free AlMe2Cl's Al bonded to 2 C and Cl; its sort is unchecked against measurements", "r²SCAN": -1.99, "HSE06": -2.02, "PBEsol": -2.05}, {"member": "amorphous SiO₂ with 4.1 OH per nm²", "note": "2p3/2 of Al in AlMe2Cl, bonded to 2 C and Cl, and to O of the surface; counted from free AlMe2Cl's Al bonded to 2 C and Cl; its sort is unchecked against measurements", "r²SCAN": -1.6, "HSE06": -1.62, "PBEsol": -1.65}, {"member": "amorphous InGaZnO₄ with 6.9 OH per nm²", "note": "2p3/2 of Al in AlMe2Cl, bonded to 2 C and Cl, and to O of the surface; counted from free AlMe2Cl's Al bonded to 2 C and Cl; its sort is unchecked against measurements", "r²SCAN": -2.14, "HSE06": -2.12, "PBEsol": -2.22}, {"member": "amorphous HfO₂ with 6.7 OH per nm²", "note": "2p3/2 of Al in AlMe2Cl, bonded to 2 C and Cl, and to O of the surface; counted from free AlMe2Cl's Al bonded to 2 C and Cl; its sort is unchecked against measurements", "r²SCAN": -2.98, "HSE06": -3.0, "PBEsol": -3.02}], "agreement": {"margin": 0.1, "all methods": {"on_each_member's_sign": {"agree": 4, "disagree": 0}, "on_each_pair's_order": {"agree": 5, "disagree": 0, "too_close_to_tell": 1}}, "HSE06 against r²SCAN": {"on_each_member's_sign": {"agree": 4, "disagree": 0}, "on_each_pair's_order": {"agree": 5, "disagree": 0, "too_close_to_tell": 1}, "mean_difference": -0.0125, "mean_absolute_difference_as_percent_of_the_mean_size": 1.0, "mean_absolute_difference_in_changes_between_members_as_percent_of_their_mean_size": 3.5}, "PBEsol against r²SCAN": {"on_each_member's_sign": {"agree": 4, "disagree": 0}, "on_each_pair's_order": {"agree": 6, "disagree": 0}, "mean_difference": -0.0575, "mean_absolute_difference_as_percent_of_the_mean_size": 2.6, "mean_absolute_difference_in_changes_between_members_as_percent_of_their_mean_size": 3.0}}}, {"quantity": "Cl 2p3/2 binding energy from the clean face's vacuum level, in eV", "methods_and_checks": ["Plane-wave PAW DFT in VASP 6.6.1, as the difference of total energies with and without a core hole, corrected on a surface for the hole's periodic images. Each functional takes the same structure, which r²SCAN+rVV10 in our DFT code relaxed, mostly from a learned potential's proposal. Each element's binding energies are tied to one measured line, so the functionals' agreement on their size shows little, and it's their changes between members that test them. The runs have a frozen core, and on our test molecules r²SCAN's 2p shifts of Al, Si, P and S were on average 6 to 7% larger than all-electron PySCF's, by up to 0.6 eV, and some metals' were off by as large a share or more. A small shift whose initial- and final-state parts nearly cancel can be off by a larger one. A member with unlike atoms of an element gives the sort that its note names. Unless the quantity names an element, that atom can be of another element from one member to the next, as the one that binds comes first. Outside metals each face has its own zero, its vacuum level, so a change of binding energy between faces includes that of their potentials, and spectra wouldn't show it as it stands. Members can differ in their site and coverage, and their own records have the known errors."], "members": [{"member": "amorphous Al₂O₃ with 7.2 OH per nm²", "note": "2p3/2 of Cl in AlMe2Cl, bonded to Al; its sort is unchecked against measurements", "r²SCAN": 203.98, "HSE06": 203.93, "PBEsol": 203.95}, {"member": "amorphous SiO₂ with 4.1 OH per nm²", "note": "2p3/2 of Cl in AlMe2Cl, bonded to Al; its sort is unchecked against measurements", "r²SCAN": 204.29, "HSE06": 204.26, "PBEsol": 204.29}, {"member": "amorphous InGaZnO₄ with 6.9 OH per nm²", "note": "2p3/2 of Cl in AlMe2Cl, bonded to Al, and to Zn of the surface; its sort is unchecked against measurements", "r²SCAN": 204.1, "HSE06": 204.12, "PBEsol": 204.06}, {"member": "amorphous HfO₂ with 6.7 OH per nm²", "note": "2p3/2 of Cl in AlMe2Cl, bonded to Al; its sort is unchecked against measurements", "r²SCAN": 203.16, "HSE06": 203.13, "PBEsol": 203.17}], "agreement": {"margin": 0.1, "all methods": {"on_each_member's_sign": {"agree": 4, "disagree": 0}, "on_each_pair's_order": {"agree": 6, "disagree": 0}}, "HSE06 against r²SCAN": {"on_each_member's_sign": {"agree": 4, "disagree": 0}, "on_each_pair's_order": {"agree": 6, "disagree": 0}, "mean_difference": -0.0225, "mean_absolute_difference_as_percent_of_the_mean_size": 0.0, "mean_absolute_difference_in_changes_between_members_as_percent_of_their_mean_size": 6.0}, "PBEsol against r²SCAN": {"on_each_member's_sign": {"agree": 4, "disagree": 0}, "on_each_pair's_order": {"agree": 6, "disagree": 0}, "mean_difference": -0.015, "mean_absolute_difference_as_percent_of_the_mean_size": 0.0, "mean_absolute_difference_in_changes_between_members_as_percent_of_their_mean_size": 5.1}}}, {"quantity": "shift from free AlMe2Cl's Cl bonded to Al, in eV", "methods_and_checks": ["Plane-wave PAW DFT in VASP 6.6.1, as the difference of total energies with and without a core hole, corrected on a surface for the hole's periodic images. Each functional takes the same structure, which r²SCAN+rVV10 in our DFT code relaxed, mostly from a learned potential's proposal. Each element's binding energies are tied to one measured line, so the functionals' agreement on their size shows little, and it's their changes between members that test them. The runs have a frozen core, and on our test molecules r²SCAN's 2p shifts of Al, Si, P and S were on average 6 to 7% larger than all-electron PySCF's, by up to 0.6 eV, and some metals' were off by as large a share or more. A small shift whose initial- and final-state parts nearly cancel can be off by a larger one. A member with unlike atoms of an element gives the sort that its note names. Unless the quantity names an element, that atom can be of another element from one member to the next, as the one that binds comes first. Outside metals each face has its own zero, its vacuum level, so a change of binding energy between faces includes that of their potentials, and spectra wouldn't show it as it stands. Members can differ in their site and coverage, and their own records have the known errors."], "members": [{"member": "amorphous Al₂O₃ with 7.2 OH per nm²", "note": "2p3/2 of Cl in AlMe2Cl, bonded to Al; counted from free AlMe2Cl's Cl bonded to Al; its sort is unchecked against measurements", "r²SCAN": -1.37, "HSE06": -1.39, "PBEsol": -1.42}, {"member": "amorphous SiO₂ with 4.1 OH per nm²", "note": "2p3/2 of Cl in AlMe2Cl, bonded to Al; counted from free AlMe2Cl's Cl bonded to Al; its sort is unchecked against measurements", "r²SCAN": -1.06, "HSE06": -1.07, "PBEsol": -1.07}, {"member": "amorphous InGaZnO₄ with 6.9 OH per nm²", "note": "2p3/2 of Cl in AlMe2Cl, bonded to Al, and to Zn of the surface; counted from free AlMe2Cl's Cl bonded to Al; its sort is unchecked against measurements", "r²SCAN": -1.26, "HSE06": -1.21, "PBEsol": -1.31}, {"member": "amorphous HfO₂ with 6.7 OH per nm²", "note": "2p3/2 of Cl in AlMe2Cl, bonded to Al; counted from free AlMe2Cl's Cl bonded to Al; its sort is unchecked against measurements", "r²SCAN": -2.2, "HSE06": -2.2, "PBEsol": -2.2}], "agreement": {"margin": 0.1, "all methods": {"on_each_member's_sign": {"agree": 4, "disagree": 0}, "on_each_pair's_order": {"agree": 6, "disagree": 0}}, "HSE06 against r²SCAN": {"on_each_member's_sign": {"agree": 4, "disagree": 0}, "on_each_pair's_order": {"agree": 6, "disagree": 0}, "mean_difference": 0.005, "mean_absolute_difference_as_percent_of_the_mean_size": 1.4, "mean_absolute_difference_in_changes_between_members_as_percent_of_their_mean_size": 6.2}, "PBEsol against r²SCAN": {"on_each_member's_sign": {"agree": 4, "disagree": 0}, "on_each_pair's_order": {"agree": 6, "disagree": 0}, "mean_difference": -0.0275, "mean_absolute_difference_as_percent_of_the_mean_size": 1.9, "mean_absolute_difference_in_changes_between_members_as_percent_of_their_mean_size": 5.4}}}, {"quantity": "C 1s binding energy from the clean face's vacuum level, in eV", "methods_and_checks": ["Plane-wave PAW DFT in VASP 6.6.1, as the difference of total energies with and without a core hole, corrected on a surface for the hole's periodic images. Each functional takes the same structure, which r²SCAN+rVV10 in our DFT code relaxed, mostly from a learned potential's proposal. Each element's binding energies are tied to one measured line, so the functionals' agreement on their size shows little, and it's their changes between members that test them. The runs have a frozen core, and on our test molecules r²SCAN's 2p shifts of Al, Si, P and S were on average 6 to 7% larger than all-electron PySCF's, by up to 0.6 eV, and some metals' were off by as large a share or more. A small shift whose initial- and final-state parts nearly cancel can be off by a larger one. A member with unlike atoms of an element gives the sort that its note names. Unless the quantity names an element, that atom can be of another element from one member to the next, as the one that binds comes first. Outside metals each face has its own zero, its vacuum level, so a change of binding energy between faces includes that of their potentials, and spectra wouldn't show it as it stands. Members can differ in their site and coverage, and their own records have the known errors."], "members": [{"member": "amorphous Al₂O₃ with 7.2 OH per nm²", "note": "1s of C in AlMe2Cl, bonded to 3 H and Al; its sort is unchecked against measurements", "r²SCAN": 288.45, "HSE06": 288.5, "PBEsol": 288.52}, {"member": "amorphous SiO₂ with 4.1 OH per nm²", "note": "1s of C in AlMe2Cl, bonded to 3 H and Al; its sort is unchecked against measurements", "r²SCAN": 288.5, "HSE06": 288.54, "PBEsol": 288.59}, {"member": "amorphous InGaZnO₄ with 6.9 OH per nm²", "note": "1s of C in AlMe2Cl, bonded to 3 H and Al; the mean of 1 at 288.16 and 1 at 288.33 in r²SCAN; its sort is unchecked against measurements", "r²SCAN": 288.25, "HSE06": 288.33, "PBEsol": 288.28}, {"member": "amorphous HfO₂ with 6.7 OH per nm²", "note": "1s of C in AlMe2Cl, bonded to 3 H and Al; the mean of 1 at 287.45 and 1 at 287.54 in r²SCAN; its sort is unchecked against measurements", "r²SCAN": 287.49, "HSE06": 287.54, "PBEsol": 287.56}], "agreement": {"margin": 0.1, "all methods": {"on_each_member's_sign": {"agree": 4, "disagree": 0}, "on_each_pair's_order": {"agree": 5, "disagree": 0, "too_close_to_tell": 1}}, "HSE06 against r²SCAN": {"on_each_member's_sign": {"agree": 4, "disagree": 0}, "on_each_pair's_order": {"agree": 5, "disagree": 0, "too_close_to_tell": 1}, "mean_difference": 0.055, "mean_absolute_difference_as_percent_of_the_mean_size": 0.0, "mean_absolute_difference_in_changes_between_members_as_percent_of_their_mean_size": 3.7}, "PBEsol against r²SCAN": {"on_each_member's_sign": {"agree": 4, "disagree": 0}, "on_each_pair's_order": {"agree": 5, "disagree": 0, "too_close_to_tell": 1}, "mean_difference": 0.065, "mean_absolute_difference_as_percent_of_the_mean_size": 0.0, "mean_absolute_difference_in_changes_between_members_as_percent_of_their_mean_size": 5.6}}}, {"quantity": "shift from free AlMe2Cl's C bonded to 3 H and Al, in eV", "methods_and_checks": ["Plane-wave PAW DFT in VASP 6.6.1, as the difference of total energies with and without a core hole, corrected on a surface for the hole's periodic images. Each functional takes the same structure, which r²SCAN+rVV10 in our DFT code relaxed, mostly from a learned potential's proposal. Each element's binding energies are tied to one measured line, so the functionals' agreement on their size shows little, and it's their changes between members that test them. The runs have a frozen core, and on our test molecules r²SCAN's 2p shifts of Al, Si, P and S were on average 6 to 7% larger than all-electron PySCF's, by up to 0.6 eV, and some metals' were off by as large a share or more. A small shift whose initial- and final-state parts nearly cancel can be off by a larger one. A member with unlike atoms of an element gives the sort that its note names. Unless the quantity names an element, that atom can be of another element from one member to the next, as the one that binds comes first. Outside metals each face has its own zero, its vacuum level, so a change of binding energy between faces includes that of their potentials, and spectra wouldn't show it as it stands. Members can differ in their site and coverage, and their own records have the known errors."], "members": [{"member": "amorphous Al₂O₃ with 7.2 OH per nm²", "note": "1s of C in AlMe2Cl, bonded to 3 H and Al; counted from free AlMe2Cl's C bonded to 3 H and Al; its sort is unchecked against measurements", "r²SCAN": -1.45, "HSE06": -1.45, "PBEsol": -1.48}, {"member": "amorphous SiO₂ with 4.1 OH per nm²", "note": "1s of C in AlMe2Cl, bonded to 3 H and Al; counted from free AlMe2Cl's C bonded to 3 H and Al; its sort is unchecked against measurements", "r²SCAN": -1.4, "HSE06": -1.4, "PBEsol": -1.4}, {"member": "amorphous InGaZnO₄ with 6.9 OH per nm²", "note": "1s of C in AlMe2Cl, bonded to 3 H and Al; the mean of 1 at -1.74 and 1 at -1.57 in r²SCAN; counted from free AlMe2Cl's C bonded to 3 H and Al; its sort is unchecked against measurements", "r²SCAN": -1.66, "HSE06": -1.62, "PBEsol": -1.71}, {"member": "amorphous HfO₂ with 6.7 OH per nm²", "note": "1s of C in AlMe2Cl, bonded to 3 H and Al; the mean of 1 at -2.46 and 1 at -2.37 in r²SCAN; counted from free AlMe2Cl's C bonded to 3 H and Al; its sort is unchecked against measurements", "r²SCAN": -2.41, "HSE06": -2.4, "PBEsol": -2.44}], "agreement": {"margin": 0.1, "all methods": {"on_each_member's_sign": {"agree": 4, "disagree": 0}, "on_each_pair's_order": {"agree": 5, "disagree": 0, "too_close_to_tell": 1}}, "HSE06 against r²SCAN": {"on_each_member's_sign": {"agree": 4, "disagree": 0}, "on_each_pair's_order": {"agree": 5, "disagree": 0, "too_close_to_tell": 1}, "mean_difference": 0.0125, "mean_absolute_difference_as_percent_of_the_mean_size": 0.7, "mean_absolute_difference_in_changes_between_members_as_percent_of_their_mean_size": 4.0}, "PBEsol against r²SCAN": {"on_each_member's_sign": {"agree": 4, "disagree": 0}, "on_each_pair's_order": {"agree": 5, "disagree": 0, "too_close_to_tell": 1}, "mean_difference": -0.0275, "mean_absolute_difference_as_percent_of_the_mean_size": 1.6, "mean_absolute_difference_in_changes_between_members_as_percent_of_their_mean_size": 4.6}}}, {"quantity": "shift from the substrate's own line, of a surface atom that the species has changed, in eV", "methods_and_checks": ["Plane-wave PAW DFT in VASP 6.6.1, as the difference of total energies with and without a core hole, corrected on a surface for the hole's periodic images. Each functional takes the same structure, which r²SCAN+rVV10 in our DFT code relaxed, mostly from a learned potential's proposal. Each element's binding energies are tied to one measured line, so the functionals' agreement on their size shows little, and it's their changes between members that test them. The runs have a frozen core, and on our test molecules r²SCAN's 2p shifts of Al, Si, P and S were on average 6 to 7% larger than all-electron PySCF's, by up to 0.6 eV, and some metals' were off by as large a share or more. A small shift whose initial- and final-state parts nearly cancel can be off by a larger one. A member with unlike atoms of an element gives the sort that its note names. Unless the quantity names an element, that atom can be of another element from one member to the next, as the one that binds comes first. Outside metals each face has its own zero, its vacuum level, so a change of binding energy between faces includes that of their potentials, and spectra wouldn't show it as it stands. Members can differ in their site and coverage, and their own records have the known errors."], "members": [{"member": "amorphous Al₂O₃ with 7.2 OH per nm²", "note": "1s of surface O bonded to H and Al, and to Al of the species; its sort is unchecked against measurements", "r²SCAN": 2.09, "HSE06": 2.08, "PBEsol": 1.98}, {"member": "amorphous SiO₂ with 4.1 OH per nm²", "note": "1s of surface O bonded to H and Si, and to Al of the species; its sort is unchecked against measurements", "r²SCAN": 0.77, "HSE06": 0.79, "PBEsol": 0.74}, {"member": "amorphous InGaZnO₄ with 6.9 OH per nm²", "note": "2p3/2 of surface Zn bonded to 3 O, and to Cl of the species; its sort is unchecked against measurements", "r²SCAN": 0.69, "HSE06": 0.7, "PBEsol": 0.66}, {"member": "amorphous HfO₂ with 6.7 OH per nm²", "note": "1s of surface O bonded to H and Hf, and to Al of the species; its sort is unchecked against measurements", "r²SCAN": 1.82, "HSE06": 1.8, "PBEsol": 1.62}], "agreement": {"margin": 0.1, "all methods": {"on_each_member's_sign": {"agree": 4, "disagree": 0}, "on_each_pair's_order": {"agree": 5, "disagree": 0, "too_close_to_tell": 1}}, "HSE06 against r²SCAN": {"on_each_member's_sign": {"agree": 4, "disagree": 0}, "on_each_pair's_order": {"agree": 5, "disagree": 0, "too_close_to_tell": 1}, "mean_difference": 0.0, "mean_absolute_difference_as_percent_of_the_mean_size": 1.1, "mean_absolute_difference_in_changes_between_members_as_percent_of_their_mean_size": 2.7}, "PBEsol against r²SCAN": {"on_each_member's_sign": {"agree": 4, "disagree": 0}, "on_each_pair's_order": {"agree": 5, "disagree": 0, "too_close_to_tell": 1}, "mean_difference": -0.0925, "mean_absolute_difference_as_percent_of_the_mean_size": 6.9, "mean_absolute_difference_in_changes_between_members_as_percent_of_their_mean_size": 11.2}}}]}